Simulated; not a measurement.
{"formula": "Au3In2", "space_group": "P-3m1", "property": "lattice thermal conductivity", "of": {"temperature_K": 300}, "method": {"name": "harmonic phonons by finite displacements in r²SCAN", "program": "Our DFT code for the forces and phonopy 4.13 for the interpolation, with our own scripts for the force constants and sums", "known_error": "In our tests of r²SCAN, 11 of 136 crystals with a measured structure had an imaginary mode, and in 7 crystals whose lowest mode was at 20i to 73i cm⁻¹, VASP's lay within 9 cm⁻¹ of it."}, "notes": ["The electrons are smeared by 0.15 eV, which weakens any anomaly that comes from the Fermi surface.", "In a metal an imaginary mode can depend on the functional: in our test on a compound without moments, one of about 70i cm⁻¹ in r²SCAN was a real 75 in PBEsol.", "The k-points can move a metal's low modes far: in our tests a denser mesh raised one by half in one metal, and made a large imaginary one real in another.", "The values leave out spin–orbit coupling."], "values": {"conductivity_W_per_m_K": null}, "structure": {"cell": {"a": 4.616, "c": 5.748}, "sites": [["Au", "1a", 0, 0, 0], ["Au", "2d", "1/3", "2/3", 0.1944], ["In", "2d", "1/3", "2/3", 0.6786]], "relaxed_in": "r²SCAN", "starting_structure": "a calculated one from the Materials Project"}, "ground_state": {"method": "r²SCAN", "program": "our DFT code", "energy_above_hull_meV_per_atom": 7, "magnetic_order": "none"}, "notes_on_the_results": {"notes": ["No conductivity was calculated, since the Boltzmann equation needs every phonon to be real.", "There are imaginary modes at 1 of the 4 wavevectors that were calculated. The lowest calculated mode is 25i cm⁻¹ at L. It has 73% of its kinetic energy on Au and 27% on In, and moves the atoms mostly perpendicular to c. So the crystal, as calculated, would probably distort at 0 K, unless zero-point motion prevents it. Heat can make such a structure stable, which harmonic phonons can't show."]}, "run_times": {"this_property": ["Our DFT code, r²SCAN single point (5 atoms, 1,152 k-points): 10 s on 4 vCPUs (AMD EPYC).", "Our DFT code, r²SCAN single point, 22 runs: from 16 s (5 atoms, 1,152 k-points) to 83 s (10 atoms, 576 k-points) on 16 vCPUs, summing to 13 min.", "phonopy, phonon spectrum and thermal properties from given force constants (5 atoms): 2 s on 4 vCPUs (Intel Xeon).", "phonopy, phonon density of states from given force constants (5 atoms): 1 s on 4 vCPUs (Intel Xeon).", "Together these used 3.4 vCPU-hours."]}}